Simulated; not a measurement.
{"title": "Diffusion of Ni through HfC, by C vacancies", "series": ["Guests in HfC, on the C site", "Ni in conducting carbides, on a non-metal's site"], "method": "Plane-wave PAW DFT in our DFT code, in a neutral periodic cell of the ideal crystal, of fixed size, at 0 K, with no zero-point energy or spin–orbit coupling. The learned potential PET-OMat-S 1.0 proposed starting structures, and gives none of the values. r²SCAN relaxed them with quicker settings: a 2×2×2 k-mesh, a smearing of 0.2 eV, coarser grids, larger cores for a host's late metals, and plane waves that fade out around 390 eV. r²SCAN's energies are single points at those structures, on a 5×5×5 mesh (interpolated from a coarser one) with that cutoff at 510 eV and a search for lower electronic and magnetic states, and are extrapolated from a smearing of 0.1 eV to none. PBEsol, RPBE and optB86b-vdW gave single points on the coarse mesh, with spin only where r²SCAN has moments and with those structures stretched to each one's own lattice, and take r²SCAN's correction for the mesh. HSE06 did likewise at r²SCAN's lattice, for r²SCAN's lowest form and highest saddle alone, though a hybrid on so coarse a mesh is unreliable in a conductor.", "search": "The potential found 8 forms and tried 38 paths between them. r²SCAN then made 9 relaxations, screened the saddles that could matter by single points, and made 2 climbing-image elastic bands, from bent starts. No saddle's vibrations were calculated. The search allows one vacancy, within 6.0 Å of the guest, and at most one host atom on a wrong site, so it leaves out clusters of vacancies. This is diffusion through the perfect lattice, while in a real film grain boundaries are often much faster.", "definitions": "The migration barrier is the highest saddle of the lowest path found on which the guest can travel without end, over the defect's lowest form. The pair has to travel as a whole, so the vacancy must also get round the guest, or leave it and come back. A binding energy is positive where the two attract. The activation energies are the highest saddle over the lone guest on its site, with and without the cost of making the vacancy, and hold at low temperature while few guests are paired. But where a vacancy costs less than the binding energy, most guests on these sites are paired in equilibrium, so the one with equilibrium vacancies counts from the pair, and equals the migration barrier. Clusters aren't allowed for. A guest that prefers another sort of site has to pay that difference too. A removed host atom goes to a reservoir at either of two limits. Each is where the host meets that pure element (hexagonal close-packed Hf; diamond) or, if that comes first, where the other element's vacancies cost nothing. Each method has its own limits, which are named as in r²SCAN. These are outer bounds, which ignore antisites, the host's other compounds and any that the guest would form. A relaxation volume is by how much the defect would swell a free crystal, and directions are on the conventional cell's three axes.", "known_errors": "Against measurements, the main method's activation energies with equilibrium vacancies, taken at a pure element's chemical potential or midway between the two and not at these records' narrower limits, were 51% off on average (2.25 eV, and at worst 101% too high, for Mo in MoSi₂) for 10 cases in TiC, ZrC, NbC, NiAl, MoSi₂, TiSi₂, CoSi₂ and TiN, and 9 were too high. That misses our mark for the values. The other functionals erred alike. The cell's size and the search's limits explain a part. The rest, which wasn't tested, is probably that real samples are off stoichiometry, and diffuse by clusters of defects or along boundaries. So diffusion in a real film may be many decades faster. The barrier wasn't checked apart from the other terms. In tests, a final mesh 1.6 times as dense moved 9 barriers by 0.01 eV on average (0.4% of their size, and 0.03 eV at most), and 21 vacancies' formation energies by 0.03 eV on average (1.4% of their size, and 0.13 eV at most). Cells of twice the size moved 14 barriers by 0.09 eV on average (3.0% of their size, and 0.39 eV at most), and 12 vacancies' formation energies by 0.07 eV on average (2.3% of their size, and 0.29 eV at most). VASP in our DFT code's place moved 7 barriers by 0.01 eV on average (0.3% of their size, and 0.02 eV at most), and 4 vacancies' formation energies by 0.01 eV on average (0.3% of their size, and 0.02 eV at most). The search can miss a lower path or form. Of 53 routes that a test searched again, twice as hard and with other potentials, 4 ended with a saddle or a resting form over 0.1 eV lower, and 2 with one that much higher, by up to 23% of the barrier. Binding energies are less sure in proportion. The denser mesh moved 7 of them by 0.03 eV on average (9% of their size, and 0.06 eV at most), and the larger cells moved 10 by 0.04 eV (10%, and 0.14 eV at most).", "host": {"name": "HfC", "structure": "rock salt", "space_group": "Fm-3m (225)", "r²SCAN lattice constants, Å": [4.641, 4.641, 4.641], "r²SCAN bulk modulus, GPa": 245, "supercell": "128 sites, at least 13.13 Å from their images", "formation energy, eV per atom": {"r²SCAN": -1.14, "PBEsol": -1.0, "RPBE": -0.97, "optB86b-vdW": -1.05}, "r²SCAN mean Bader charges, e": {"Hf": 2.07, "C": -2.07}, "r²SCAN chemical potentials, in eV from the pure elements'": {"Hf-rich (where C vacancies cost nothing)": {"Hf": -0.84, "C": -1.44}, "C-rich": {"Hf": -2.28, "C": 0.0}}}, "values": {"migration barrier, eV": {"r²SCAN": 3.16, "PBEsol": 3.01, "RPBE": 2.88, "optB86b-vdW": 3.14, "HSE06": 3.14}, "vacancy's formation energy, eV": {"against pure C": {"r²SCAN": 1.44, "PBEsol": 1.22, "RPBE": 1.12, "optB86b-vdW": 1.42}, "Hf-rich (where C vacancies cost nothing)": {"r²SCAN": 0.0, "PBEsol": 0.0, "RPBE": 0.0, "optB86b-vdW": 0.0}, "C-rich": {"r²SCAN": 1.44, "PBEsol": 1.22, "RPBE": 1.12, "optB86b-vdW": 1.42}}, "activation energy with equilibrium vacancies, eV": {"Hf-rich (where C vacancies cost nothing)": {"r²SCAN": 3.16, "PBEsol": 3.01, "RPBE": 2.88, "optB86b-vdW": 3.14}, "C-rich": {"r²SCAN": 4.46, "PBEsol": 4.05, "RPBE": 3.84, "optB86b-vdW": 4.39}}, "binding energy of the lowest pair, eV": {"r²SCAN": 0.14, "PBEsol": 0.18, "RPBE": 0.16, "optB86b-vdW": 0.17}, "activation energy at a fixed concentration of vacancies, eV": {"r²SCAN": 3.01, "PBEsol": 2.83, "RPBE": 2.72, "optB86b-vdW": 2.97}, "r²SCAN binding energy of a pair 5.68 Å apart, eV": 0.12, "the path's highest hop that moves the guest": {"in which": "the guest moves 3.08 Å", "its top over the lowest pair, eV": {"r²SCAN": 1.07, "PBEsol": 1.26, "RPBE": 1.14, "optB86b-vdW": 1.36}}, "directions": "That barrier is for travel in all three dimensions.", "agreement": "r²SCAN, PBEsol, RPBE and optB86b-vdW put the migration barrier from 2.88 to 3.16 eV, a spread of 9% of r²SCAN's value."}, "rates": {"about": "Each is log₁₀ of a rate in s⁻¹, as ν exp(−E/kT) with that functional's energy. ν is 17 THz, the frequency in a sine-shaped well of the limiting hop's r²SCAN height, length and mass. That leaves out the entropy and the number of equivalent hops, which can add two or more decades, and an error of 0.1 eV is 0.75 decades at 400 °C.", "one pair's passages over the highest saddle": {"100 °C": {"r²SCAN": -29.4, "PBEsol": -27.4, "RPBE": -25.7, "optB86b-vdW": -29.1}, "400 °C": {"r²SCAN": -10.4, "PBEsol": -9.3, "RPBE": -8.3, "optB86b-vdW": -10.3}, "800 °C": {"r²SCAN": -1.6, "PBEsol": -0.9, "RPBE": -0.3, "optB86b-vdW": -1.5}}}, "the lowest form, in r²SCAN": {"form": "The guest is on a site of C, 0.1 Å from its centre. Empty site: C (3.2 Å from the guest).", "guest's nearest atoms' distances, Å": {"Hf": [2.42, 2.42, 2.46, 2.47, 2.52, 2.52]}, "guest's moment, μB": 0.0, "relaxation volume, Å³": 9.1, "atoms around the guest (x y z from it, Å)": "Hf 0.00 2.41 -0.18; Hf 0.00 -0.18 2.41; Hf 2.46 -0.07 -0.07; Hf -2.46 -0.07 -0.07; Hf 0.00 -2.52 -0.07; Hf 0.00 -0.07 -2.52; C 2.31 2.25 -0.06; C 2.31 -0.06 2.25; C -2.31 2.26 -0.06; C -2.31 -0.06 2.26; C 0.00 2.27 -2.38; C 0.00 -2.38 2.27; C -2.32 -0.07 -2.39; C -2.32 -2.39 -0.07; C 2.32 -0.07 -2.40; C 2.32 -2.40 -0.07; C 0.00 -2.40 -2.40"}, "the highest saddle, in r²SCAN": {"on a hop in which": "an atom of C moves 2.1 Å", "that atom's nearest atoms' distances, Å": {"Ni": [1.94], "Hf": [2.14, 2.15, 2.17], "C": [2.18]}, "guest's nearest atoms' distances, Å": {"C": [1.94], "Hf": [2.39, 2.43, 2.44, 2.49]}, "guest's Bader charge, e": -1.01, "guest's Bader volume, Å³": 14.9, "guest's moment, μB": 0.0, "relaxation volume, Å³": 15.1, "atoms around the guest (x y z from it, Å)": "C 1.23 -1.30 0.77; Hf 2.36 0.32 -0.11; Hf -0.25 0.18 2.41; Hf -0.38 -2.40 -0.11; Hf -0.18 0.18 -2.48; Hf -0.17 2.58 -0.04; Hf -2.59 0.17 -0.05; C -0.14 -2.13 2.25; C 2.17 0.16 -2.33; C -0.17 -2.16 -2.35; C 2.17 2.51 -0.02; C -2.55 -2.18 -0.05; C -0.15 2.47 2.28; C -2.46 0.17 2.29; C -0.16 2.49 -2.37; C -2.50 0.17 -2.37"}, "path": {"about": "Energies here are r²SCAN's with the quicker settings, over form A, which is the lowest with the final ones. These hops can be repeated without end, and each round advances the guest by 1.64 Å along [1 1 0] on average.", "forms": {"A": {"energy, eV": 0.0, "form": "The guest is on a site of C, 0.1 Å from its centre. Empty site: C (3.2 Å from the guest)."}, "B": {"energy, eV": 2.36, "form": "The guest is on a site of C, 0.17 Å from its centre. Empty or shared sites: C (3.2 Å from the guest), C (3.2 Å from the guest). An atom of C (1.9 Å from the guest) lies off the sites, 1.51 Å from an atom of C."}}, "hops": [{"from": "A", "to": "B", "in which": "an atom of C moves 2.1 Å", "top, eV": 3.1}, {"from": "B", "to": "A", "in which": "an atom of C moves 2.1 Å", "top, eV": 3.1}, {"from": "A", "to": "A", "in which": "the guest moves 3.08 Å", "top, eV": 1.01}]}, "run_times": ["r²SCAN relaxation of the perfect supercell, in our DFT code (128 atoms): 133 s on 16 vCPUs (AMD EPYC).", "r²SCAN single points at the full cutoff, on the fine mesh with a search for lower electronic states, and on the coarse mesh, in our DFT code, 7 runs (127 to 128 atoms): 706 to 3,174 s each on 32 vCPUs (AMD EPYC, Intel Xeon).", "single points in PBEsol, RPBE, optB86b-vdW, in our DFT code, 4 runs (127 to 128 atoms): 260 to 2,215 s each on 8 vCPUs (AMD EPYC, Intel Xeon).", "relaxations of a reference crystal or molecule in each functional, in our DFT code, 8 runs (1 to 8 atoms): 5 to 22 s each on 8 vCPUs (AMD EPYC).", "a search for forms and paths with the learned potential PET-OMat-S 1.0, which only proposes structures (127 atoms): 684 s on 8 vCPUs (AMD EPYC).", "a stretch of the search for the lowest path, which is many r²SCAN relaxations and elastic bands, in our DFT code, 3 runs (127 atoms): 353 to 4,048 s each on 16 vCPUs (Intel Xeon).", "single points in HSE06, in our DFT code (127 atoms): 94 s on one H100.", "a search for single sites' forms with the learned potential PET-OMat-S 1.0, which only proposes structures, 2 runs (127 to 128 atoms): 64 to 535 s each on 4 vCPUs (AMD EPYC).", "r²SCAN relaxations of one site, in our DFT code, 2 runs (127 to 128 atoms): 105 to 624 s each on 8 vCPUs (AMD EPYC, Intel Xeon)."]}